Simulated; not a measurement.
{"formula": "KB3O5", "space_group": "P2_1/c", "property": "relaxed structure and ground state", "method": {"name": "AM05", "program": "VASP 6.6.1", "in_general": "The crystal is relaxed with density functional theory in VASP, a plane-wave PAW code, using AM05, a GGA functional, with spin. DFT starts from a learned potential's guess (PET-MAD or PET-OMat) where that lies near the starting structure, and from the starting structure too where the guess goes far. A few collinear magnetic orders are tried wherever a moment survives, and the relaxation keeps the starting symmetry unless such an order lowers it. All this is at 0 K, for perfectly ordered crystals, without zero-point energy, spin–orbit coupling, a Hubbard U or long-range dispersion forces. VASP gives the energies, forces and stresses, and our own optimiser moves the atoms and the cell, with the stress corrected for the finite cutoff."}, "values": {"volume_Å3_per_atom": 12.45, "density_g_per_cm3": 2.24, "band_gap_eV": 5.41, "least_direct_gap_eV": 5.41, "magnetic_order": "none"}, "structure": {"cell": {"a": 9.466, "b": 6.697, "c": 21.268, "beta": 93.92}, "sites": [["K", "4e", 0.0724, 0.0238, 0.2579], ["K", "4e", 0.2374, 0.6983, 0.5369], ["K", "4e", 0.4078, 0.6804, 0.384], ["B", "4e", 0.0167, 0.2029, 0.1122], ["B", "4e", 0.1069, 0.1398, 0.8983], ["B", "4e", 0.1457, 0.007, 0.4192], ["B", "4e", 0.2002, 0.0769, 0.6663], ["B", "4e", 0.2536, 0.2424, 0.5701], ["B", "4e", 0.3262, 0.2496, 0.9621], ["B", "4e", 0.3552, 0.6924, 0.2155], ["B", "4e", 0.4197, 0.0027, 0.2799], ["B", "4e", 0.4837, 0.2053, 0.3717], ["O", "4e", 0.0206, 0.0007, 0.8688], ["O", "4e", 0.0659, 0.1595, 0.3892], ["O", "4e", 0.0812, 0.1939, 0.6689], ["O", "4e", 0.1094, 0.6892, 0.9133], ["O", "4e", 0.1194, 0.1851, 0.0632], ["O", "4e", 0.2225, 0.9255, 0.7079], ["O", "4e", 0.2283, 0.0953, 0.9333], ["O", "4e", 0.2645, 0.0488, 0.4566], ["O", "4e", 0.2959, 0.1195, 0.6209], ["O", "4e", 0.3265, 0.8593, 0.2577], ["O", "4e", 0.3551, 0.2085, 0.0297], ["O", "4e", 0.3862, 0.0827, 0.338], ["O", "4e", 0.3962, 0.7334, 0.6543], ["O", "4e", 0.4599, 0.232, 0.9311], ["O", "4e", 0.4646, 0.5643, 0.2483]], "relaxed_in": "AM05", "starting_structure": "one from the Crystallography Open Database (Filatov et al., 2004), in which we moved two misplaced O atoms to complete its borate groups", "before_relaxation": {"space_group": "P2_1/c", "cell": {"a": 9.319, "b": 6.648, "c": 21.094, "beta": 94.38}, "sites": [["K", "4e", 0.0681, 0.0364, 0.2601], ["K", "4e", 0.2305, 0.6987, 0.5378], ["K", "4e", 0.4034, 0.6857, 0.3836], ["B", "4e", 0.0176, 0.2026, 0.112], ["B", "4e", 0.106, 0.1423, 0.9003], ["B", "4e", 0.1471, 0.0038, 0.4208], ["B", "4e", 0.2006, 0.0729, 0.6672], ["B", "4e", 0.255, 0.2394, 0.5708], ["B", "4e", 0.3315, 0.2496, 0.9634], ["B", "4e", 0.3526, 0.7031, 0.2159], ["B", "4e", 0.4161, 0.0157, 0.279], ["B", "4e", 0.4854, 0.2147, 0.3722], ["O", "4e", 0.0178, 0.0047, 0.8698], ["O", "4e", 0.0616, 0.157, 0.3927], ["O", "4e", 0.0824, 0.194, 0.6693], ["O", "4e", 0.1127, 0.6931, 0.9129], ["O", "4e", 0.1206, 0.1919, 0.0627], ["O", "4e", 0.2214, 0.916, 0.7075], ["O", "4e", 0.2298, 0.0962, 0.9343], ["O", "4e", 0.2695, 0.0461, 0.4576], ["O", "4e", 0.2992, 0.1155, 0.6224], ["O", "4e", 0.3292, 0.8743, 0.2507], ["O", "4e", 0.36, 0.2093, 0.0316], ["O", "4e", 0.3835, 0.098, 0.3376], ["O", "4e", 0.3934, 0.7232, 0.6542], ["O", "4e", 0.4656, 0.2299, 0.9328], ["O", "4e", 0.4668, 0.5771, 0.2489]]}}, "notes_on_the_results": {"notes": ["Relaxed KB₃O₅: space group P2_1/c, 108 atoms in the primitive cell, 12.45 Å³ per atom, 2.24 g/cm³", "Neighbours: K1 has 7 O (6 at 2.64 to 2.95 and 1 at 3.35 Å) [2 more O at 3.52 to 3.59 Å]. K2 has 10 O (7 at 2.83 to 2.95 and 3 at 3.36 to 3.52 Å) [2 more O at 3.87 to 3.95 Å]. K3 has 10 O at 2.76 to 3.46 Å [1 more O at 3.85 Å]. B1, B6 and B7 have 4 O at 1.47 to 1.49 Å. B2, B3, B4, B5, B8 and B9 have 3 O at 1.35 to 1.41 Å. O1, O5, O6 and O15 have 2 B at 1.35 to 1.48 Å (122 to 131° apart) and 1 K at 2.78 to 3.07 Å. O2, O12 and O13 have 2 B at 1.36 to 1.47 Å (120 to 122° apart) and 2 K (1 at 2.83 to 2.94 and 1 at 3.35 to 3.50 Å). O3, O7, O11 and O14 have 2 B at 1.36 to 1.49 Å (118 to 126° apart) and 2 K at 2.64 to 2.97 Å. O4, O8 and O9 have 2 B at 1.36 to 1.47 Å (119 to 135° apart) and 2 K at 2.92 to 3.36 Å. O10 has 2 B at 1.37 and 1.47 Å (127° apart) and 2 K at 2.65 and 2.99 Å. The shortest K–B distance is 3.10 Å and K–K 3.62 Å.", "DFT ends in this structure both from the starting structure and from a learned potential's guess.", "Elemental O couldn't be calculated in AM05, so there is no formation energy.", "Magnetism: no moments survive from a start with parallel spins.", "Band gap (AM05): 5.41 eV, direct, at Γ."]}, "run_times": {"this_calculation": ["The learned potential PET-MAD, first guess at the structure, which DFT may not use (108 atoms): 45 s on 4 vCPUs (AMD EPYC).", "VASP, AM05 single point, 3 runs (108 atoms): from 17 min (18 k-points) to 7.5 h (6 k-points, spin-polarised, light settings) on 32 vCPUs, summing to 13 h.", "The learned potential PET-OMat, finite-difference Hessian to precondition DFT's relaxation, 2 runs (108 atoms): 83 s to 1.8 min each on 4 vCPUs (AMD EPYC).", "VASP, AM05 relaxation, 2 runs (108 atoms): 89 min (6 k-points, 5 steps) and 2.5 h (4 k-points, 8 steps) on 32 vCPUs (Intel Xeon).", "VASP, AM05 single point with band energies (108 atoms, 8 k-points, bands at 59 k-points): 88 min on 32 vCPUs (Intel Xeon).", "Together these used 606 vCPU-hours."]}}